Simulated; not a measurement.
{"formula": "NaSb", "space_group": "P2_1/c", "property": "relaxed structure and ground state", "method": {"name": "B3LYP", "program": "dft", "in_general": "The crystal is relaxed with density functional theory in a plane-wave PAW code, using B3LYP, a hybrid functional that was fitted to molecules, with a fifth of exact exchange, with spin. DFT starts from a learned potential's guess (PET-MAD or PET-OMat) where that lies near the starting structure, and from the starting structure too where the guess goes far. A few collinear magnetic orders are tried wherever a moment survives, and the relaxation keeps the starting symmetry unless such an order lowers it. All this is at 0 K, for perfectly ordered crystals, without zero-point energy, spin–orbit coupling, a Hubbard U or long-range dispersion forces. Here r²SCAN relaxes each crystal first and searches its magnetic orders. B3LYP then relaxes it again on a coarser k-mesh, and its energy is corrected to the usual mesh by the change that r²SCAN shows between the two. In HSE06, where we tested it, that leaves an error of about 2 meV per atom in an insulator, and up to 20 in a metal. Where both functionals give a crystal no moments and a gap of over 0.15 eV, and r²SCAN shows that the coarser mesh displaces its structure, that is corrected in the same way."}, "values": {"volume_Å3_per_atom": 31.31, "density_g_per_cm3": 3.84, "band_gap_eV": 1.29, "least_direct_gap_eV": 1.43, "magnetic_order": "none"}, "structure": {"cell": {"a": 6.924, "b": 6.394, "c": 12.761, "beta": 117.53}, "sites": [["Na", "4e", 0.2273, 0.1017, 0.3271], ["Na", "4e", 0.2334, 0.664, 0.542], ["Sb", "4e", 0.2956, 0.1624, 0.6066], ["Sb", "4e", 0.3081, 0.5958, 0.2957]], "relaxed_in": "B3LYP", "starting_structure": "a measured one from the Crystallography Open Database", "before_relaxation": {"space_group": "P2_1/c", "cell": {"a": 6.8, "b": 6.34, "c": 12.48, "beta": 117.6}, "sites": [["Na", "4e", 0.2108, 0.1108, 0.3251], ["Na", "4e", 0.2179, 0.6725, 0.5409], ["Sb", "4e", 0.2932, 0.1599, 0.6051], ["Sb", "4e", 0.3076, 0.6006, 0.2954]]}}, "measured": ["Measured at an unlisted temperature: a = 6.800 Å, b = 6.340 Å, c = 12.480 Å and β = 117.60° (Wyckoff, Crystal Structures, volume 1, 1963; COD 9008950). The relaxed volume is 5.1% larger. In the measured cell, the relaxed fractional coordinates put every atom within 0.12 Å of its measured place."], "notes_on_the_results": {"notes": ["Relaxed NaSb: space group P2_1/c, 16 atoms in the primitive cell, 31.31 Å³ per atom, 3.84 g/cm³", "Neighbours: Na1 has 6 Sb at 3.27 to 3.45 Å and 3 Na (1 at 3.63, 1 at 3.90 and 1 at 4.03 Å). Na2 has 6 Sb at 3.27 to 3.44 Å and 4 Na at 3.58 to 4.03 Å. Sb1 has 2 Sb at 2.88 and 2.89 Å (107° apart) and 6 Na at 3.27 to 3.45 Å. Sb2 has 2 Sb at 2.88 and 2.89 Å (109° apart) and 6 Na at 3.27 to 3.44 Å.", "DFT ends in this structure both from the starting structure and from a learned potential's guess. Those two relaxations were in r²SCAN, from whose result B3LYP went on.", "Elemental Sb couldn't be calculated in B3LYP, so there is no formation energy.", "Magnetism: no moments.", "r²SCAN had relaxed the crystal to 29.83 Å³ per atom.", "Band gap (B3LYP): 1.29 eV, indirect, from a point near k = (0.45, 0.37, 0.01) to a point near k = (0.27, 0, −0.04). The least direct gap is 1.43 eV, at a point near k = (0.25, 0, 0.03). On this structure r²SCAN's gap is 0.67 eV, and its least direct gap is 0.81 eV. Here k is in the reciprocal axes of the conventional cell."]}, "run_times": {"this_calculation": ["r²SCAN single point, 3 runs (16 atoms): from 12 s (18 k-points) to 31 s (24 k-points, spin-polarised) on 4 vCPUs, summing to 70 s.", "r²SCAN single point, 2 runs (16 atoms): 10 s (90 k-points) and 10 s (96 k-points) on 16 vCPUs (Intel Xeon).", "r²SCAN relaxation, 2 runs (16 atoms): 7 s (18 k-points, 4 steps) and 13 s (48 k-points, 5 steps) on 16 vCPUs (Intel Xeon).", "B3LYP relaxation (16 atoms, 18 k-points, 6 steps): 80 s on 16 vCPUs (Intel Xeon).", "r²SCAN single point with band energies, 4 runs (16 atoms, 48 k-points): from 5 s (bands at 10 k-points) to 39 s (bands at 54 k-points) on 16 vCPUs, summing to 71 s.", "B3LYP single point (16 atoms, 36 k-points): 15 s on 32 vCPUs (AMD EPYC).", "B3LYP single point with band energies (16 atoms, 36 k-points, bands at 4 k-points): 27 s on 32 vCPUs (AMD EPYC).", "Together these used 78 vCPU-minutes."]}}